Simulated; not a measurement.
{"material": "amorphous SiO₂/largely crystalline HfO₂ with an oxide layer of 75% Be and 25% Ge", "family": "dipole layers between amorphous silica and largely crystalline hafnia", "design": {"dopant": "Be", "codopant": "Ge", "share": 25}, "added_cations_1e14_per_cm2": {"Be": 5.44, "Ge": 1.81}, "method": "Learned potentials made this structure. NEP89 quenched the two films, and PET-MAD relaxed them, and then, with every mass set to 25 u, melted the middle of the stack at 5000 K, held it at 3200 K for 4.5 ps, cooled it to 1400 K in 9 ps and then to 100 K, and relaxed it. r²SCAN at 500 eV (PAW, Γ point, dipole correction) then relaxed it for up to 12 steps, towards 0.12 eV/Å. Atoms tagged 0 stayed where the potentials put them, and those tagged 2 moved as one body. The undoped stacks' and crystalline oxides' values were calculated beforehand in the DFT code, with the same PAW files. A threshold shift is the vacuum step of a blank, which is the same stack with a layer of HfO₂, less this stack's.", "check_against_measurements": "This method missed its check: for six elements, differences between mean shifts were 0.32 V off, where 0.25 was allowed and predicting no change gives 0.44. That supports a large change's direction, and not its size. The other quantities are unchecked. No measured shift was compared for Be. No measured shift was compared for Ge.", "limits": "There is no silicon channel, gate metal or fixed charge, and the layer was put at the interface by hand. The potentials have no explicit long-range electrostatics. PET-MAD's energies favour large dipoles more than r²SCAN's do, so it probably exaggerates differences between layers. The slab's free faces can set its gap. The melt's height is fixed by an assumed volume for each oxide, which the added thickness mostly repeats.", "note": "This is one small glass. Its step scatters from glass to glass by 0.6 to 1.2 V, depending on the layer, so only the mean of many is a prediction. A state's shares are as the DFT code divides it among the atoms, and another division would give other shares.", "zero_of_the_shifts": "The blank only adds HfO₂ to HfO₂, which should shift nothing, yet its vacuum step lies 0.26 ± 0.05 V from that of the stack with no layer, for an unknown cause. So the zero of these shifts is unsure by about that much, and those from the blank were mostly more negative than the measured ones.", "threshold_shift_of_all_cells_V": {"mean": 0.095, "standard_error": 0.079, "cells": 124, "mean_from_the_stack_with_no_layer": 0.355}, "r2SCAN": {"vacuum_step_hafnia_less_silica_eV": 0.15, "slab_gap_eV": 3.863, "highest_filled_state_shares": {"O": 0.93, "Si": 0.02, "Hf": 0.04, "Be": 0.0, "Ge": 0.0}, "lowest_empty_state_shares": {"O": 0.68, "Si": 0.3, "Hf": 0.0, "Be": 0.02, "Ge": 0.0}, "threshold_shift_V": -1.157, "largest_force_left_eV_per_angstrom": 0.097, "dopants": {"Be": {"effective_coordination_number": 3.2, "oxygen_bond_angstrom": 1.597, "share_of_its_oxygens_on_Si": 0.33, "share_of_its_oxygens_on_Hf": 0.67}, "Ge": {"effective_coordination_number": 3.96, "oxygen_bond_angstrom": 1.754, "share_of_its_oxygens_on_Si": 0.38, "share_of_its_oxygens_on_Hf": 0.5}}, "Si_O_Si_bridges": 42, "oxygens_on_one_Si": 12, "O_O_bonds": 0}, "structure_from_the_learned_potentials": {"cell_angstrom": [10.5, 10.5, 28.0], "elements": "O Si O Si O O O O O O Si O Si O O O O Si O Si O O O Si O O Si O O O O Si Si Si O O Si O Si O O O O O O O Si Si Si O Si O Si Si O Si O O O O Si O Si Si O O O O O O Si O O Hf O O Hf Hf Hf Hf O Hf O O Hf O Hf Hf Hf Hf O Hf O O O Hf O O Hf Hf O O O O O O O O O O O Hf Hf O O O O O Hf O Hf Hf O Hf Hf O O O Hf O O O O O O O Hf O O O O O O O O Be O Ge O O O O O Be Be Be O O Be O Be Ge", "tags": "011100111010010010100100011001100000111000110001110100000111101111111011211212222112122221111221122112222122121211212221211211122221121111121211111111111111111111", "positions_angstrom": [[3.092, 1.121, 7.598], [0.996, 9.128, 10.575], [5.351, 6.281, 9.717], [6.652, 9.41, 12.309], [2.183, 6.984, 5.807], [3.866, 6.94, 7.848], [1.94, 2.179, 9.646], [1.905, 7.825, 10.786], [9.918, 9.333, 14.332], [9.058, 6.115, 8.516], [7.504, 4.936, 11.59], [5.565, 9.463, 7.44], [1.804, 0.98, 8.564], [0.275, 5.796, 10.376], [3.583, 2.873, 5.784], [0.832, 9.074, 6.446], [9.189, 2.337, 10.606], [8.568, 6.41, 7.006], [1.639, 10.095, 9.475], [7.041, 9.083, 8.001], [3.903, 4.361, 8.081], [0.604, 9.739, 12.0], [1.005, 6.893, 8.119], [4.42, 4.039, 6.567], [9.868, 6.897, 6.116], [5.641, 10.438, 11.57], [5.753, 1.51, 11.219], [9.535, 0.22, 5.437], [8.294, 2.97, 8.067], [2.677, 1.177, 12.023], [2.886, 3.729, 11.731], [8.001, 0.454, 5.97], [0.483, 0.132, 6.172], [3.167, 1.306, 5.993], [6.786, 10.088, 5.232], [8.024, 4.979, 6.383], [1.707, 6.22, 11.007], [6.19, 5.197, 12.461], [2.077, 6.601, 13.925], [7.524, 7.674, 7.248], [7.779, 2.079, 5.792], [0.487, 0.898, 7.619], [7.133, 8.512, 9.555], [5.336, 6.811, 15.419], [7.997, 10.326, 7.499], [5.934, 3.531, 6.774], [3.774, 6.914, 6.203], [7.917, 2.721, 9.655], [2.974, 2.364, 10.922], [4.462, 2.053, 10.393], [7.532, 3.424, 6.715], [5.889, 7.999, 11.836], [3.947, 5.738, 8.954], [5.308, 9.598, 5.843], [4.627, 8.132, 5.492], [0.841, 7.464, 6.595], [4.285, 0.281, 5.425], [10.029, 8.349, 9.886], [6.016, 2.255, 12.617], [6.862, 1.548, 9.98], [9.349, 2.673, 12.198], [4.343, 5.45, 5.739], [10.316, 6.774, 9.218], [6.381, 7.206, 10.535], [7.258, 4.083, 10.23], [2.952, 1.884, 16.504], [1.473, 5.882, 12.547], [2.866, 5.622, 10.092], [8.158, 9.417, 11.688], [1.712, 0.873, 5.361], [0.853, 9.455, 13.628], [10.089, 5.101, 18.306], [3.67, 3.068, 20.761], [1.092, 5.011, 16.765], [2.322, 3.183, 14.22], [8.871, 8.315, 22.716], [5.5, 5.156, 14.327], [10.168, 3.064, 22.344], [2.256, 8.316, 21.243], [4.92, 3.064, 22.345], [6.391, 10.064, 20.953], [8.405, 0.088, 14.83], [4.808, 3.288, 14.785], [8.92, 6.563, 20.758], [8.88, 9.947, 18.608], [8.87, 1.317, 22.715], [10.167, 6.563, 22.343], [10.169, 10.063, 22.344], [7.505, 1.314, 21.24], [3.351, 3.042, 18.25], [2.447, 8.345, 19.219], [6.607, 1.516, 17.383], [8.732, 4.208, 12.392], [8.92, 10.063, 20.758], [3.622, 8.317, 22.719], [8.648, 3.209, 15.198], [7.938, 10.3, 16.818], [3.621, 4.821, 22.72], [2.255, 4.817, 21.244], [3.405, 6.581, 18.64], [5.433, 3.134, 18.096], [0.812, 4.814, 22.766], [3.621, 1.317, 22.718], [8.871, 4.816, 22.716], [1.142, 6.566, 20.955], [8.233, 2.962, 17.199], [8.921, 3.064, 20.757], [6.064, 8.313, 22.764], [2.611, 1.285, 19.076], [6.393, 3.064, 20.955], [1.822, 9.777, 17.297], [4.919, 10.063, 22.345], [3.498, 10.026, 18.517], [1.781, 6.836, 17.519], [6.063, 1.314, 22.766], [0.415, 2.623, 12.497], [1.142, 3.064, 20.956], [1.142, 10.066, 20.956], [7.506, 4.814, 21.24], [7.681, 1.224, 19.107], [2.254, 1.315, 21.244], [8.778, 6.651, 18.61], [7.581, 6.926, 17.059], [7.505, 8.315, 21.241], [1.044, 1.139, 16.839], [7.555, 4.851, 19.107], [5.077, 0.387, 17.786], [3.67, 10.065, 20.76], [4.918, 6.563, 22.344], [6.391, 6.564, 20.953], [3.671, 6.567, 20.76], [10.221, 1.011, 18.454], [7.705, 8.363, 19.206], [0.813, 8.314, 22.768], [0.925, 3.036, 17.741], [6.876, 9.676, 13.874], [9.538, 3.071, 18.657], [7.239, 4.536, 14.97], [3.028, 4.32, 16.605], [0.813, 1.313, 22.768], [6.878, 1.68, 15.285], [6.063, 4.813, 22.766], [4.656, 8.149, 17.85], [10.141, 8.305, 18.265], [10.191, 4.225, 15.582], [1.226, 8.308, 17.926], [9.92, 1.365, 15.662], [5.861, 7.091, 17.031], [3.445, 5.655, 13.795], [5.241, 5.714, 18.059], [1.222, 6.191, 15.152], [2.607, 4.762, 19.129], [7.783, 6.456, 10.939], [2.743, 4.311, 13.119], [5.871, 2.294, 14.162], [6.182, 4.5, 18.416], [8.677, 1.823, 13.414], [1.518, 0.342, 14.29], [8.545, 8.737, 10.472], [1.933, 8.227, 13.724], [3.346, 3.129, 15.498], [1.713, 1.809, 13.325]]}, "structure_after_r2SCAN": {"cell_angstrom": [10.5, 10.5, 28.0], "elements": "O Si O Si O O O O O O Si O Si O O O O Si O Si O O O Si O O Si O O O O Si Si Si O O Si O Si O O O O O O O Si Si Si O Si O Si Si O Si O O O O Si O Si Si O O O O O O Si O O Hf O O Hf Hf Hf Hf O Hf O O Hf O Hf Hf Hf Hf O Hf O O O Hf O O Hf Hf O O O O O O O O O O O Hf Hf O O O O O Hf O Hf Hf O Hf Hf O O O Hf O O O O O O O Hf O O O O O O O O Be O Ge O O O O O Be Be Be O O Be O Be Ge", "tags": "011100111010010010100100011001100000111000110001110100000111101111111011211212222112122221111221122112222122121211212221211211122221121111121211111111111111111111", "positions_angstrom": [[3.092, 1.121, 7.598], [1.01, 9.122, 10.554], [5.356, 6.266, 9.704], [6.664, 9.392, 12.29], [2.183, 6.984, 5.807], [3.866, 6.94, 7.848], [1.95, 2.18, 9.636], [1.913, 7.817, 10.738], [9.949, 9.275, 14.295], [9.058, 6.115, 8.516], [7.535, 4.908, 11.558], [5.565, 9.463, 7.44], [1.804, 0.98, 8.564], [0.27, 5.792, 10.362], [3.583, 2.873, 5.784], [0.832, 9.074, 6.446], [9.212, 2.302, 10.557], [8.568, 6.41, 7.006], [1.647, 10.088, 9.451], [7.041, 9.083, 8.001], [3.903, 4.361, 8.081], [0.622, 9.727, 11.976], [1.005, 6.893, 8.119], [4.42, 4.039, 6.567], [9.868, 6.897, 6.116], [5.643, 10.395, 11.526], [5.771, 1.464, 11.169], [9.535, 0.22, 5.437], [8.294, 2.97, 8.067], [2.732, 1.156, 11.987], [2.971, 3.716, 11.688], [8.001, 0.454, 5.97], [0.483, 0.132, 6.172], [3.167, 1.306, 5.993], [6.786, 10.088, 5.232], [8.024, 4.979, 6.383], [1.703, 6.217, 10.989], [6.223, 5.193, 12.417], [2.1, 6.571, 13.882], [7.524, 7.674, 7.248], [7.779, 2.079, 5.792], [0.487, 0.898, 7.619], [7.146, 8.497, 9.544], [5.365, 6.812, 15.343], [7.997, 10.326, 7.499], [5.934, 3.531, 6.774], [3.774, 6.914, 6.203], [7.924, 2.685, 9.641], [3.019, 2.345, 10.89], [4.488, 2.003, 10.326], [7.532, 3.424, 6.715], [5.919, 7.968, 11.826], [3.947, 5.738, 8.954], [5.308, 9.598, 5.843], [4.627, 8.132, 5.492], [0.841, 7.464, 6.595], [4.285, 0.281, 5.425], [10.032, 8.355, 9.869], [6.056, 2.222, 12.548], [6.884, 1.494, 9.93], [9.391, 2.644, 12.144], [4.343, 5.45, 5.739], [10.314, 6.777, 9.216], [6.399, 7.172, 10.529], [7.254, 4.038, 10.217], [2.974, 1.842, 16.416], [1.462, 5.886, 12.516], [2.85, 5.613, 10.068], [8.17, 9.427, 11.666], [1.712, 0.873, 5.361], [0.882, 9.418, 13.6], [10.098, 5.048, 18.21], [3.666, 3.02, 20.662], [1.119, 4.959, 16.698], [2.339, 3.15, 14.158], [8.867, 8.266, 22.617], [5.537, 5.139, 14.289], [10.164, 3.015, 22.245], [2.252, 8.267, 21.144], [4.916, 3.015, 22.246], [6.387, 10.015, 20.854], [8.433, 0.048, 14.783], [4.824, 3.262, 14.698], [8.916, 6.514, 20.659], [8.889, 9.898, 18.528], [8.867, 1.268, 22.616], [10.164, 6.514, 22.244], [10.165, 10.014, 22.246], [7.501, 1.265, 21.141], [3.372, 2.989, 18.173], [2.445, 8.298, 19.123], [6.617, 1.483, 17.303], [8.78, 4.183, 12.33], [8.916, 10.014, 20.659], [3.618, 8.268, 22.62], [8.682, 3.175, 15.142], [7.954, 10.26, 16.741], [3.617, 4.772, 22.621], [2.251, 4.768, 21.145], [3.418, 6.539, 18.55], [5.456, 3.112, 17.994], [0.808, 4.766, 22.667], [3.617, 1.268, 22.619], [8.867, 4.767, 22.617], [1.139, 6.517, 20.856], [8.262, 2.922, 17.127], [8.918, 3.016, 20.658], [6.06, 8.264, 22.665], [2.608, 1.229, 18.968], [6.389, 3.015, 20.856], [1.833, 9.723, 17.202], [4.915, 10.014, 22.246], [3.513, 9.972, 18.425], [1.795, 6.79, 17.436], [6.06, 1.265, 22.667], [0.464, 2.577, 12.403], [1.138, 3.016, 20.857], [1.138, 10.017, 20.857], [7.502, 4.765, 21.141], [7.68, 1.172, 19.017], [2.251, 1.267, 21.145], [8.801, 6.608, 18.518], [7.606, 6.903, 16.966], [7.501, 8.266, 21.142], [1.072, 1.094, 16.776], [7.558, 4.817, 19.009], [5.087, 0.366, 17.715], [3.666, 10.017, 20.661], [4.915, 6.515, 22.245], [6.388, 6.515, 20.854], [3.667, 6.518, 20.661], [10.228, 0.965, 18.366], [7.707, 8.317, 19.106], [0.809, 8.266, 22.669], [0.956, 2.99, 17.672], [6.874, 9.635, 13.853], [9.563, 3.019, 18.582], [7.262, 4.503, 14.917], [3.058, 4.278, 16.525], [0.809, 1.265, 22.669], [6.905, 1.65, 15.205], [6.06, 4.764, 22.667], [4.666, 8.125, 17.777], [10.157, 8.263, 18.184], [10.248, 4.158, 15.48], [1.245, 8.263, 17.842], [9.938, 1.319, 15.597], [5.887, 7.087, 16.959], [3.468, 5.63, 13.732], [5.27, 5.692, 17.954], [1.232, 6.165, 15.098], [2.624, 4.719, 19.027], [7.81, 6.425, 10.891], [2.832, 4.253, 13.092], [5.904, 2.274, 14.097], [6.201, 4.473, 18.3], [8.72, 1.789, 13.348], [1.545, 0.31, 14.24], [8.551, 8.739, 10.456], [1.975, 8.205, 13.681], [3.372, 3.087, 15.431], [1.736, 1.773, 13.274]]}, "run_times": ["melt and quench of 2 cells with the learned potential PET-MAD, 64 runs (162 atoms): 2,275 to 5,627 s each on 4 vCPUs (AMD EPYC, Intel Xeon).", "r²SCAN relaxation, 128 runs (162 atoms): 109 to 960 s each on 16 vCPUs (AMD EPYC, Intel Xeon).", "HSE06 single point, 4 runs (162 atoms): 334 to 816 s each on 16 vCPUs (AMD EPYC, Intel Xeon)."]}